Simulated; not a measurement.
{"formula": "BaCaFe4O7", "space_group": "Cc", "property": "Bader charges", "method": {"name": "r²SCAN+U (U = 2.5 eV on Fe), with Bader's analysis of the density", "program": "our DFT code", "known_error": "In our tests on over 100 crystals, our DFT code's and VASP's mean charges of an element differed by 0.01 e in the median, and by about 0.3 e at most, in perchlorates, where our DFT code's match a calculation with all the electrons."}, "notes": ["Sites are numbered by element in the order of the structure's list, and are given only where an element's atoms differ by 0.05 e or more.", "A Bader charge is not an oxidation state: in a salt it's usually smaller, and in an alloy it also counts how the atoms share the space.", "Our own script averages the atoms' charges, and gives any maximum of the density on a bond between two like atoms of a non-metal or metalloid to those atoms.", "The remaining notes are on the crystal's structure and ground state.", "In our tests on oxides, the gap in r²SCAN with a U missed measured ones by 0.5 eV on average, and was about as often too wide as too narrow.", "r²SCAN+U can choose the wrong magnetic order, or give one to a crystal that really has none.", "With a U, an order of the d orbitals can distort a crystal far more than it really does."], "caution": "The crystal's structure or ground state is in some doubt; see the notes after the results.", "values": {"mean_charges_e": {"Ba": 1.6, "Ca": 1.61, "Fe": 1.55, "O": -1.34}, "charges_of_unlike_sites_e": {"Fe1": 1.76, "Fe2": 1.73, "Fe3": 1.35, "Fe4": 1.36, "O1": -1.33, "O2": -1.35, "O3": -1.34, "O4": -1.35, "O5": -1.37, "O6": -1.32, "O7": -1.35}, "mean_basin_volumes_Å3": {"Ba": 24.7, "Ca": 11.9, "Fe": 10.5, "O": 14.8}}, "structure": {"cell": {"a": 6.433, "b": 10.957, "c": 10.348, "beta": 91.28}, "sites": [["Ba", "4a", 0, 0.1693, 0], ["Ca", "4a", 0.0056, 0.1697, 0.624], ["Fe", "4a", 0.0089, 0.4933, 0.5615], ["Fe", "4a", 0.2656, 0.0868, 0.3144], ["Fe", "4a", 0.2804, 0.4255, 0.8165], ["Fe", "4a", 0.4738, 0.1828, 0.809], ["O", "4a", 0.002, 0.5, 0.2454], ["O", "4a", 0.0421, 0.0166, 0.7771], ["O", "4a", 0.2453, 0.2444, 0.2493], ["O", "4a", 0.269, 0.4592, 0.0025], ["O", "4a", 0.277, 0.2822, 0.7117], ["O", "4a", 0.3046, 0.1023, 0.495], ["O", "4a", 0.4302, 0.1578, 0.9912]], "relaxed_in": "r²SCAN+U (U = 2.5 eV on Fe)", "starting_structure": "a calculated one from the Open Quantum Materials Database"}, "ground_state": {"method": "r²SCAN+U", "program": "our DFT code", "energy_above_hull_meV_per_atom": 23, "magnetic_order": "antiferromagnetic"}, "notes_on_the_results": {"notes": ["The remaining notes are on the crystal's structure and ground state.", "The crystal's relaxation began in space group P31c with 26 atoms in the primitive cell, and didn't keep that symmetry.", "Started from a learned potential's guess instead, DFT relaxes the crystal into another form, with space group Cc and 13.99 Å³ per atom, which is 3 meV per atom lower.", "The lowest calculated mixture of competing phases rests on the fitted energy of Fe, with which that metal's compounds are usually off by 0.1 eV for each of its atoms, and seldom by over 0.3. Alloys and other metal-rich compounds of Fe are left out in r²SCAN+U, and one of them might lower the mixture."]}, "run_times": {"this_property": ["Our DFT code, r²SCAN+U single point with Bader charges (52 atoms, 54 k-points, spin-polarised): 10 min on 16 vCPUs (Intel Xeon)."]}}